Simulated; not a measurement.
{"formula": "Sr3Al2HfO8", "space_group": "P-3m1", "property": "refractive index and optical absorption", "method": {"name": "r²SCAN by independent particles, moved to HSE06's gap, without excitons, local fields, phonons or spin–orbit coupling", "program": "dft", "known_error": "In our tests on 54 crystals with direct gaps over 1.2 eV, it missed the refractive index measured below the gap by 3% on average, while Abbe numbers were about a quarter too high, and absorption near the edge was often only half the measured."}, "notes": ["The remaining notes are on the crystal's structure and ground state.", "The gap in r²SCAN is typically 20 to 30% too narrow, by our tests."], "values": {"refractive_index_at_long_wavelengths": 1.81, "electronic_permittivity": 3.29, "refractive_index_at_589_nm": 1.84, "refractive_index_at_589_nm_by_polarisation": {"across c": 1.83, "along c": 1.87}, "birefringence_at_long_wavelengths": 0.043, "birefringence_at_589_nm": 0.044, "abbe_number": 45, "onset_of_direct_absorption_at_1_per_μm_eV": 5.34, "onset_above_band_gap_eV": 0.12, "onset_of_direct_absorption_at_10_per_μm_eV": 6.33, "direct_absorption_at_589_nm_per_μm": 0, "efficiency_of_an_ideal_solar_cell_0.5_μm_thick_by_direct_absorption_percent": 0.0}, "structure": {"cell": {"a": 5.619, "c": 7.082}, "sites": [["Sr", "1a", 0, 0, 0], ["Sr", "2d", "1/3", "2/3", 0.3427], ["Al", "2d", "1/3", "2/3", 0.7868], ["Hf", "1b", 0, 0, 0.5], ["O", "2d", "1/3", "2/3", 0.0256], ["O", "6i", 0.1695, 0.8305, 0.6754]], "relaxed_in": "r²SCAN", "starting_structure": "a calculated one from the Alexandria database"}, "ground_state": {"method": "r²SCAN", "program": "dft", "energy_above_hull_meV_per_atom": 68, "magnetic_order": "none"}, "notes_on_the_results": {"notes": ["Every transition is moved up by 0.87 eV, which makes the least direct gap 5.31 eV, as in HSE06. The band gap in HSE06 is 5.22 eV, and without phonons nothing is absorbed between the two.", "The transition across r²SCAN's least direct gap, at Γ, is allowed: its Kane energy 2|p|²/m is 3.06 eV, as a mean over polarisations (4.6 across c and 0.00 along c). That is summed over the 2 transitions within about 0.03 eV of the lowest.", "Some polarisation reaches 1 per μm at 5.33 eV, and at 6.01 eV all of them do, a spread of 0.68 eV. By axis, it is first reached at 5.33 eV across c and 6.01 eV along c.", "Up to 12 eV, the mean ε₂, smoothed by 0.1 eV, has peaks of 4.0 at 7.8 eV and 4.6 at 8.7 eV.", "The onsets share the error of HSE06's gap. In our tests on crystals other than halides to which it gave 4 to 6 eV, HSE06 missed 14 measured band gaps by 0.4 eV on average, nearly always too narrow, and 28 edges of absorption by as much, either way."]}, "run_times": {"this_property": ["HSE06 single point with band energies (14 atoms, 36 k-points, bands at 3 k-points): 16 s on 16 vCPUs (AMD EPYC).", "r²SCAN single point with independent-particle optics (14 atoms, 100 k-points, 118 bands, k·p interpolation between the k-points): 42 s on 4 vCPUs (AMD EPYC).", "r²SCAN single point with independent-particle optics (14 atoms, 100 k-points, 1 k-point for the optics, 45 empty bands): 12 s on 4 vCPUs (AMD EPYC).", "Together these used 7.9 vCPU-minutes."]}}